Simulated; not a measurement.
{"reaction": "Zr(NMe2)3(StBu) → Zr(NMe2)3 + StBu", "what": "Loss of StBu from (tert-butanethiolato)tris(dimethylamido)zirconium as a radical, in the gas", "ligands": {"NMe2": "dimethylamido", "StBu": "tert-butanethiolato"}, "about": "Each species is calculated as one uncharged molecule in vacuum, in its lowest form found, whatever its form in a real solid, liquid or vapour. Molecules are chosen to fill series, and some have never been made.", "series": ["Loss of StBu from M(NMe2)3(StBu) as a radical, in the gas", "Loss of X from Zr(NMe2)3X as a radical, in the gas"], "method": {"program": "The DFT code, in Gaussian basis sets, with all electrons and scalar relativity (X2C).", "structures": "Shapes, conformers and spins were searched with the learned potential OrbMol-v2. The lowest few of each spin were then relaxed in PBE0-D3(BJ), which also gave the harmonic vibrations. That used x2c-TZVPPall on C and H, and the energies' basis on other atoms.", "energies": "Single points on those structures, each with a search for lower electronic states, in x2c-TZVPPall (quadruple zeta from K on) with added diffuse functions, and with no counterpoise correction. Open shells are unrestricted, and so is a singlet where that lowers it. Each species has the spin that is lowest in ωB97M-V, which is the main method. ωB97M(2) is a double hybrid. Its second-order term can fail badly for a partly filled d shell, above all in the first row.", "CCSD(T)": "On restricted Hartree–Fock orbitals, in x2c-TZVPPall, plus MP2's change on going to x2c-QZVPPall with added diffuse functions. Hf to Hg instead have cc-pwCVTZ-PP and cc-pwCVQZ-PP, with core potentials. The valence is correlated, with any shells just under it, and the rest is frozen. It isn't extrapolated to a complete basis.", "thermal_terms": "An ideal gas at 1 bar, of rigid rotors with PBE0-D3(BJ)'s unscaled harmonic vibrations. The entropy of modes under about 100 cm⁻¹ is damped by Grimme's formula. Only one conformer counts, so entropies and free energies of floppy molecules are rough. All the methods share these terms, and the spin–orbit shift.", "charges_and_bond_orders": "Intrinsic charges and spin populations come from the DFT code's own form of intrinsic atomic orbitals, and bond orders are Wiberg–Mayer indices in similar orbitals.", "spin_orbit_coupling": "Its shift is that of self-consistent two-component PBE0, in a triple-zeta basis with spin–orbit core potentials on heavy atoms. A light degenerate radical has its first-order lowering instead, and a free F, Cl or Br atom has its hydride's shift plus that lowering (an atom's from the DFT code's built-in PBE atom)."}, "check_against_measurements": "This reaction counts as unchecked, as the check had too few cases like it. On 30 measured transition metals' bond enthalpies (nearly all to F, Cl or methyl, and none of them to Zr or Hf), ωB97M-V is off by a mean of 18 kJ/mol (4.8%), and passes the marks that were set beforehand.", "check_of_the_search": "Of 139 random reactions that were searched again, with 2.5 times the effort and other random starts, 0 of 263 species and 2 of 32 saddles came out over 4 kJ/mol lower. The largest fall in a barrier was 41 kJ/mol (13%). The reaction enthalpies moved by a mean of 0.1 kJ/mol (0.04%). That leaves out 1 whose repeat hadn't ended.", "products_less_reactants": {"enthalpy_at_298_K_kJ_per_mol": {"ωB97M-V": 381.9, "PBE0-D3(BJ)": 371.4, "r²SCAN-D4": 366.3, "ωB97M(2)": 382.7, "CCSD(T)": 380.4}, "agreement": "The 5 values agree on its sign. They span 16 kJ/mol, or 4% of ωB97M-V's.", "its_parts_kJ_per_mol": {"ωB97M-V electronic energy": 390.7, "spin–orbit shift": -2.2, "PBE0-D3(BJ) zero-point energy": -6.8, "heating to 298 K": 0.2}, "PBE0-D3(BJ)_entropy_at_298_K_J_per_mol_K": 185, "ωB97M-V_Gibbs_energy_at_1_bar_kJ_per_mol": {"298 K": 327, "500 K": 287, "700 K": 247}, "D3(BJ)_dispersion's_part_of_PBE0's_value_kJ_per_mol": 30.0}, "the_broken_bond_in_PBE0-D3(BJ)": {"ligand": "StBu", "distances_Å": {"Zr–S": 2.495}, "bond_order": 0.86, "relaxed_force_constant_N_per_m": 150, "ligand's_intrinsic_charge_e": -0.42, "ligand's_Bader_charge_e": -0.64, "electronic_energy_to_part_the_unrelaxed_fragments_kJ_per_mol": 398, "their_relaxation_afterwards_kJ_per_mol": {"the rest": -16, "the ligand": -2}}, "ceilings_on_the_rate": {"method": "A rough ceiling, as no path was searched: the equilibrium constant, times the rate at which the two products would rejoin if every collision of hard spheres 5 Å across did so, and at most kT/h. A barrier to rejoining, a change of spin or the need to line up makes the real rate lower, perhaps by powers of ten. It's the forward rate alone, in the high-pressure limit, so a small molecule at a reactor's pressure can be far slower, and a surface far faster. The rates aren't checked against measurements, and an error of 10 kJ/mol changes one 8-fold at 300 °C. The methods share their entropies, whose error can be tenfold too, and isn't in the spread.", "200 °C": {"log10_of_the_rate_per_s": {"ωB97M-V": -22.6, "PBE0-D3(BJ)": -21.4, "r²SCAN-D4": -20.8, "ωB97M(2)": -22.6, "CCSD(T)": -22.4}, "spread_across_methods_in_powers_of_ten": 1.8, "in_ωB97M-V": {"set_by": "the products' parting", "ΔH_kJ_per_mol": 380, "log10_of_the_prefactor_of_exp(−ΔH/RT)_per_s": 19.4}}, "300 °C": {"log10_of_the_rate_per_s": {"ωB97M-V": -15.2, "PBE0-D3(BJ)": -14.2, "r²SCAN-D4": -13.7, "ωB97M(2)": -15.2, "CCSD(T)": -15.0}, "spread_across_methods_in_powers_of_ten": 1.5, "in_ωB97M-V": {"set_by": "the products' parting", "ΔH_kJ_per_mol": 379, "log10_of_the_prefactor_of_exp(−ΔH/RT)_per_s": 19.4}}, "400 °C": {"log10_of_the_rate_per_s": {"ωB97M-V": -9.9, "PBE0-D3(BJ)": -9.1, "r²SCAN-D4": -8.7, "ωB97M(2)": -10.0, "CCSD(T)": -9.8}, "spread_across_methods_in_powers_of_ten": 1.3, "in_ωB97M-V": {"set_by": "the products' parting", "ΔH_kJ_per_mol": 377, "log10_of_the_prefactor_of_exp(−ΔH/RT)_per_s": 19.3}}}, "species": [{"species": "Zr(NMe2)3(StBu)", "name": "(tert-butanethiolato)tris(dimethylamido)zirconium", "formula": "C10H27N3SZr", "spin": "singlet", "starts_relaxed": {"by the learned potential": 40, "by DFT, until clearly higher": 2}, "in_PBE0-D3(BJ)": {"bonds_to_the_centre": [{"ligand": "NMe2", "count": 2, "distances_Å": {"Zr–N": 2.032}, "bond_order": 1.0, "relaxed_force_constant_N_per_m": 294, "ligand's_intrinsic_charge_e": -0.3}, {"ligand": "NMe2", "count": 1, "distances_Å": {"Zr–N": 2.019}, "bond_order": 1.06, "relaxed_force_constant_N_per_m": 304, "ligand's_intrinsic_charge_e": -0.25}, {"ligand": "StBu", "count": 1, "distances_Å": {"Zr–S": 2.495}, "bond_order": 0.86, "relaxed_force_constant_N_per_m": 150, "ligand's_intrinsic_charge_e": -0.42}], "angles_degrees": {"N–Zr–N": [110, 112], "N–Zr–S": [100, 110, 115]}, "centre's_charge_e": {"intrinsic": 1.28, "Bader": 2.31}, "dipole_moment_D": 2.44, "highest_filled_level_eV": -5.95, "orbital_gap_eV": 5.47, "zero_point_energy_kJ_per_mol": 964.9, "entropy_at_298_K_J_per_mol_K": 672, "strongest_harmonic_infrared_bands_[cm⁻¹,km/mol]": [[981, 347], [1290, 139], [2970, 373], [2977, 261], [3009, 167]], "atoms_Å": "Zr 0.000 0.000 0.000; C 1.763 1.433 -2.208; N 1.520 0.340 -1.305; C 2.610 -0.608 -1.276; H 2.662 2.002 -1.927; H 0.917 2.123 -2.218; H 1.913 1.080 -3.237; H 2.415 -1.407 -0.553; H 2.768 -1.077 -2.258; H 3.555 -0.132 -0.978; C -0.789 2.899 0.038; N -1.316 1.559 -0.040; C -2.754 1.548 -0.116; H 0.305 2.892 0.107; H -1.163 3.440 0.919; H -1.053 3.492 -0.849; H -3.116 2.103 -0.992; H -3.212 2.007 0.772; H -3.131 0.526 -0.196; C -2.006 -2.079 0.450; N -0.906 -1.753 -0.426; C -0.614 -2.788 -1.381; H -2.950 -2.198 -0.100; H -1.818 -3.007 1.006; H -2.156 -1.292 1.200; H 0.234 -2.503 -2.005; H -0.369 -3.737 -0.884; H -1.469 -2.978 -2.044; C 2.458 0.462 4.247; C 1.686 0.955 3.030; C 0.599 1.926 3.468; C 2.645 1.623 2.056; S 0.911 -0.537 2.260; H 3.237 -0.244 3.955; H 1.793 -0.038 4.952; H 2.930 1.307 4.757; H 1.045 2.795 3.962; H -0.087 1.446 4.166; H 0.016 2.277 2.616; H 2.128 1.996 1.169; H 3.139 2.474 2.536; H 3.410 0.921 1.723"}}, {"species": "Zr(NMe2)3", "name": "tris(dimethylamido)zirconium", "formula": "C6H18N3Zr", "spin": "doublet", "⟨S²⟩_in_ωB97M-V": 0.752, "starts_relaxed": {"by the learned potential": 32, "by DFT, until clearly higher": 1}, "in_PBE0-D3(BJ)": {"bonds_to_the_centre": [{"ligand": "NMe2", "count": 3, "distances_Å": {"Zr–N": 2.038}, "bond_order": 1.01, "relaxed_force_constant_N_per_m": 280, "ligand's_intrinsic_charge_e": -0.32}], "angles_degrees": {"N–Zr–N": [120]}, "centre's_charge_e": {"intrinsic": 0.97, "Bader": 1.82}, "centre's_intrinsic_spin_population": 1.06, "dipole_moment_D": 0.15, "highest_filled_level_eV": -3.89, "orbital_gap_eV": 3.01, "zero_point_energy_kJ_per_mol": 639.4, "entropy_at_298_K_J_per_mol_K": 526, "strongest_harmonic_infrared_bands_[cm⁻¹,km/mol]": [[549, 135], [982, 383], [1288, 153], [2968, 727], [3006, 228]], "atoms_Å": "Zr 0.000 0.000 0.000; C 1.768 2.464 -0.883; N 0.737 1.900 -0.054; C 0.171 2.877 0.843; H 2.158 1.722 -1.584; H 1.389 3.305 -1.481; H 2.613 2.841 -0.289; H 0.935 3.313 1.503; H -0.584 2.424 1.495; H -0.311 3.705 0.303; C -2.217 -1.719 1.071; N -1.838 -0.353 0.808; C -2.877 0.574 1.168; H -1.401 -2.409 0.830; H -3.095 -2.025 0.484; H -2.457 -1.877 2.132; H -3.108 0.536 2.243; H -2.591 1.600 0.924; H -3.810 0.362 0.627; C 2.380 -1.300 -1.291; N 0.989 -1.499 -0.965; C 0.509 -2.780 -1.409; H 2.557 -1.315 -2.376; H 3.017 -2.074 -0.840; H 2.740 -0.338 -0.911; H -0.555 -2.899 -1.192; H 0.632 -2.901 -2.495; H 1.046 -3.610 -0.926"}}, {"species": "StBu", "name": "tert-butanethiyl radical", "formula": "C4H9S", "smiles": "CC(C)(C)[S]", "spin": "doublet", "⟨S²⟩_in_ωB97M-V": 0.753}], "run_times": ["search over shapes, conformers and spins, with the learned potential OrbMol-v2, 3 runs (14 to 42 atoms): 17 to 417 s each on 4 vCPUs (AMD EPYC).", "PBE0-D3(BJ) relaxations and vibrations, in the DFT code, 2 runs (28 to 42 atoms): 262 to 914 s each on 16 vCPUs (AMD EPYC).", "single points in four functionals, with PBE0's charges and bond orders, in the DFT code, 2 runs (28 to 42 atoms): 202 to 408 s each on 16 vCPUs (AMD EPYC).", "PBE0-D3(BJ) relaxations and vibrations, in the DFT code (14 atoms): 130 s on 4 vCPUs (AMD EPYC).", "single points in four functionals, with PBE0's charges and bond orders, in the DFT code (14 atoms): 138 s on 4 vCPUs (AMD EPYC).", "PBE0 single points without and with spin–orbit coupling, in the DFT code (42 atoms): 48 s on 16 vCPUs (AMD EPYC).", "CCSD(T) in a triple-zeta basis, and MP2 in a quadruple-zeta one, in the DFT code, 2 runs (28 to 42 atoms): 113 to 183 s each on one H200.", "PBE0 single points without and with spin–orbit coupling, in the DFT code (28 atoms): 133 s on 8 vCPUs (AMD EPYC).", "PBE0 single points without and with spin–orbit coupling, in the DFT code (14 atoms): 82 s on 4 vCPUs (AMD EPYC).", "CCSD(T) in a triple-zeta basis, and MP2 in a quadruple-zeta one, in the DFT code (14 atoms): 287 s on 16 vCPUs (AMD EPYC).", "PBE0-D3(BJ) single points of the two unrelaxed fragments, in the DFT code (28 atoms): 38 s on 16 vCPUs (AMD EPYC)."]}